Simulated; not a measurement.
{"formula": "Mo2N", "space_group": "Pbcn", "property": "Bader charges", "method": {"name": "r²SCAN, with Bader's analysis of the density", "program": "our DFT code", "known_error": "In our tests on over 100 crystals, our DFT code's and VASP's mean charges of an element differed by 0.01 e in the median, and by about 0.3 e at most, in perchlorates, where our DFT code's match a calculation with all the electrons."}, "notes": ["A Bader charge is not an oxidation state: in a salt it's usually smaller, and in an alloy it also counts how the atoms share the space.", "Our own script averages the atoms' charges, and gives any maximum of the density on a bond between two like atoms of a non-metal or metalloid to those atoms.", "Electrons between the atoms, as in an electride, count as an atom's unless the density has a maximum there."], "caution": "The crystal's structure or ground state is in some doubt; see the notes after the results.", "values": {"mean_charges_e": {"Mo": 0.77, "N": -1.54}, "mean_basin_volumes_Å3": {"Mo": 14.1, "N": 8.4}}, "structure": {"cell": {"a": 4.871, "b": 5.965, "c": 5.027}, "sites": [["Mo", "8d", 0.2459, 0.1358, 0.0951], ["N", "4c", 0, 0.3819, 0.25]], "relaxed_in": "r²SCAN", "starting_structure": "a calculated one from the Alexandria database"}, "ground_state": {"method": "r²SCAN", "program": "our DFT code", "energy_above_hull_meV_per_atom": 45, "magnetic_order": "none"}, "notes_on_the_results": {"notes": ["The remaining notes are on the crystal's structure and ground state.", "Another structure of this formula, one built by analogy with a form of Tc₂N, in space group P6_3/mmc, lies 26 meV per atom below the crystal."]}, "run_times": {"this_property": ["Our DFT code, r²SCAN single point with Bader charges (12 atoms, 588 k-points): 33 s on 4 vCPUs (AMD EPYC)."]}}